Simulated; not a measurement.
{"formula": "KYCrCl6", "space_group": "C2/c", "property": "orbital make-up of the electronic states", "method": {"name": "r²SCAN+U+rVV10 (U = 1 eV on Cr), with Löwdin's projections of the states", "program": "our DFT code", "known_error": "In our tests on eleven compounds of Cr to Ni, VASP's U, which acts on other orbitals than our DFT code's, gave the d states 1 to 9 points more of the valence edge, in one made the lowest empty state another band's, and moved the d states' centre up by up to 0.4 eV and the anion's p down by up to 0.6 in the five where those were compared, while another choice of orbitals often changes a share by 10 to 60% of itself."}, "notes": ["Our DFT code projects the states on free atoms' orbitals, made orthogonal by Löwdin's method, and our own script averages over energy, so counts and shares are approximate.", "A shell's centre is the mean energy of the middle 80% of its filled states, over all its element's atoms, and its marks are the means around their 10% and 90% points. Its count includes its share of the bonds, so a formally empty shell has one too.", "Energies are from the valence-band top, and states are counted down to −17 eV. A shell may have gaps between its marks, so its centre is a mean and needn't be a level. Weight in a distant band can pull a mark far out, and the centre too.", "The U lowers the filled states of the shell that it acts on and raises the empty ones, so these figures depend on its size.", "The shares of the highest filled and the lowest empty state are means over any states that are degenerate with them. Those within 0.3 eV can differ, since a flatter band nearby can outweigh that state.", "The rest of the states lies in shells that aren't named, such as most elements' outer s, or in no orbital, as between the atoms. Most metals' empty p shells aren't projected on, so their neighbours' counts and shares take in part of that weight.", "The d shell of Y is wide enough to take in part of the neighbours' states, so its weight in the filled states can be too high.", "The remaining notes are on the crystal's structure and ground state.", "In our tests on five chlorides and bromides, the gap in r²SCAN with a U was up to 1.5 eV too narrow.", "r²SCAN+U+rVV10 can choose the wrong magnetic order, or give one to a crystal that really has none.", "With a U, an order of the d orbitals can distort a crystal far more than it really does."], "caution": "The crystal's structure or ground state is in some doubt; see the notes after the results.", "structure": {"cell": {"a": 6.854, "b": 11.263, "c": 13.393, "beta": 92.72}, "sites": [["K", "4a", 0, 0, 0], ["Y", "4e", 0, 0.3332, 0.25], ["Cr", "4e", 0, 0.6728, 0.25], ["Cl", "8f", 0.1287, 0.4816, 0.8595], ["Cl", "8f", 0.1742, 0.1785, 0.8515], ["Cl", "8f", 0.1844, 0.1888, 0.3701]], "relaxed_in": "r²SCAN+U+rVV10 (U = 1 eV on Cr)", "starting_structure": "a calculated one from the Alexandria database"}, "values": {"filled_shells": {"K 3p": {"electrons_per_atom": 6.0, "centre_eV": -13.29, "lower_mark_eV": -13.3, "upper_mark_eV": -13.2}, "Y 4d": {"electrons_per_atom": 1.6, "centre_eV": null, "lower_mark_eV": null, "upper_mark_eV": -3.1}, "Cr 3d": {"electrons_per_atom": 4.6, "centre_eV": -1.98, "lower_mark_eV": -4.6, "upper_mark_eV": -0.2}, "Cl 3p": {"electrons_per_atom": 5.5, "centre_eV": -3.66, "lower_mark_eV": -4.8, "upper_mark_eV": -2.7}}, "shares_within_0.3_eV_of_the_valence_band_top_percent": {"Cr 3d": 69, "Cl 3p": 26, "Y 4d": 1, "the rest": 4}, "shares_within_0.3_eV_of_the_conduction_band_bottom_percent": {"Cr 3d": 71, "Cl 3p": 21, "Y 4d": 2, "the rest": 6}, "shares_of_the_highest_filled_state_percent": {"Cr 3d": 68, "Cl 3p": 28, "Y 4d": 1, "the rest": 4}, "shares_of_the_lowest_empty_state_percent": {"Cr 3d": 72, "Cl 3p": 20, "Y 4d": 2, "the rest": 6}, "other_spins_edge_below_the_valence_band_top_eV": 2.44, "other_spins_edge_above_the_conduction_band_bottom_eV": 1.48, "top_and_bottom_have_opposite_spins": false}, "ground_state": {"method": "r²SCAN+U+rVV10", "program": "our DFT code", "energy_above_hull_meV_per_atom": 33, "magnetic_order": "ferromagnetic", "kind_of_order_is_decided_in_this_method": false}, "notes_on_the_results": {"notes": ["Part of Y 4d lies far down, among the s bands, which pull its lower mark down to −15.8 eV, and can pull its centre too, which comes out at −5.65 eV, so neither is given as a value.", "The highest energy at which K 3p holds most of the states is −13.23 eV, and the next band begins 7.75 eV above that.", "The remaining notes are on the crystal's structure and ground state.", "The crystal's relaxation began in space group P-31c with 18 atoms in the primitive cell, and didn't keep that symmetry.", "The magnetic order is undecided, since the lowest states are too close to rank with confidence.", "The electrons with a U may settle in several states, and this is the lowest that a search found in this cell."]}, "run_times": {"this_property": ["Our DFT code, r²SCAN+U+rVV10 single point with density of states (18 atoms, 75 k-points, 500-point k-mesh for the density of states, spin-polarised): 3.1 min on 16 vCPUs (Intel Xeon)."]}}